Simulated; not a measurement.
{"formula": "Au5Ge2Sb2", "space_group": "C2/m", "property": "Mössbauer parameters", "of": {"nucleus": "197Au"}, "method": {"name": "r²SCAN", "program": "dft", "known_error": "Those of linear gold(I) were 11 to 38% too small, and those of square-planar gold(III) up to 1.9 mm/s off, most of all where the measured one is near zero."}, "notes": ["Spin–orbit coupling is left out, which can move the gradients at and beside Au and Sb. In our tests it moved some heavy elements' by next to nothing, and Bi's in Bi₂Se₃ by over half.", "Where the asymmetry is near 1, the signs and Vzz's axis say little.", "The line was fitted to shifts from −1.47 to +2.45 mm/s, so one outside that range may be further off."], "values": {"sites": {"Au1": {"isomer_shift_mm_per_s": null, "quadrupole_splitting_mm_per_s": 1.73, "Vzz_1e21_V_per_m2": 16.3, "asymmetry": 0.08, "Vzz_axis": "at 74° to its shortest bond (to Sb)"}, "Au2": {"isomer_shift_mm_per_s": null, "quadrupole_splitting_mm_per_s": 1.57, "Vzz_1e21_V_per_m2": 13.4, "asymmetry": 0.82, "Vzz_axis": "along b"}, "Au3": {"isomer_shift_mm_per_s": null, "quadrupole_splitting_mm_per_s": 1.16, "Vzz_1e21_V_per_m2": 9.49, "asymmetry": 0.99}}}, "structure": {"cell": {"a": 12.621, "b": 4.194, "c": 8.942, "beta": 120.76}, "sites": [["Au", "2a", 0, 0, 0], ["Au", "4i", 0.0849, 0, 0.7638], ["Au", "4i", 0.3799, 0, 0.6506], ["Ge", "4i", 0.1365, 0, 0.5246], ["Sb", "4i", 0.3429, 0, 0.9393]], "relaxed_in": "r²SCAN", "starting_structure": "a calculated one from the Alexandria database"}, "ground_state": {"method": "r²SCAN", "program": "dft", "energy_above_hull_meV_per_atom": 129, "magnetic_order": "none"}, "notes_on_the_results": {"notes": ["The parameters are for atoms at rest. Velocities are for the γ ray of 77.3 keV. The splitting has the sign of eQVzz, for the ground level's tabulated quadrupole moment Q of +547 mb (Stone, IAEA, INDC(NDS)-0833, 2021). A site's number counts its element's sites in the structure's order.", "At Au1 the isomer shift comes out as +2.32 mm/s.", "At Au2 the isomer shift comes out as +2.21 mm/s.", "At Au3 the isomer shift comes out as +3.05 mm/s.", "At Au3 the asymmetry is so near 1 that the quadrupole splitting and Vzz have no sign.", "By Löwdin's projections in the DFT code, Au1's d orbitals hold 9.62 electrons, and dxy + dx²−y² − (dxz + dyz)/2 − dz² is −0.11, with z along the axis of Vzz; Au2's d orbitals hold 9.65 electrons, and dxy + dx²−y² − (dxz + dyz)/2 − dz² is −0.13, with z along the axis of Vzz; Au3's d orbitals hold 9.62 electrons, and dxy + dx²−y² − (dxz + dyz)/2 − dz² is +0.02, with z along the axis of Vzz. These counts move charge from anions to cations, so they compare only between sites with like neighbours, and to about 0.03 electron. A positive imbalance makes Vzz more positive, but uneven p orbitals, which aren't counted, often outweigh it.", "The isomer shift is against a source in Pt, from the density at the nucleus by a straight line that is fitted to the measured shifts of 12 sites. It misses those by nearly a fifth of their range, so the shift isn't given as a value."]}, "run_times": {"this_property": ["r²SCAN single point with electric field gradients (9 atoms, 2,112 k-points): 40 s on 16 vCPUs (Intel Xeon).", "r²SCAN single point with electric field gradients on a coarser k-mesh as a check (9 atoms, 945 k-points): 67 s on 4 vCPUs (Intel Xeon).", "r²SCAN single point (9 atoms, 450 k-points): 38 s on 16 vCPUs (Intel Xeon).", "Together these used 25 vCPU-minutes."]}}